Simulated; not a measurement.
{"formula": "La2OS2", "space_group": "Cmc2_1", "property": "lattice thermal conductivity", "of": {"temperature_K": 600}, "method": {"name": "the phonons' Boltzmann equation with three-phonon, four-phonon and isotope scattering, and wave-like tunnelling between branches, on forces from r²SCAN", "program": "The DFT code, phono3py 4.13 and FourPhonon 1.3, with our own scripts for the force constants", "known_error": "In our test of r²SCAN near 300 K on 7 crystals with such strongly damped phonons, it was typically a factor of 1.4 from the measured value, and mostly too low."}, "notes": ["The crystal is taken as perfectly ordered, and any mixing of its elements on one kind of site, as in a solid solution, would usually lower the conductivity, and greatly if their masses differ widely.", "The conductivity is a mean over directions, for the perfect lattice as it is at 0 K, whether or not that survives to this temperature.", "The force constants were fitted to the forces in 142 randomly displaced supercells, with Born charges found by perturbation theory with r²SCAN.", "The strongest bonds set the cubic forces' share, which says little of a loosely held atom.", "The carriers' medians are weighted by the heat that each mode carries, and that of the free path needn't be the product of the other two. These medians follow whichever modes still carry the heat, so more scattering can raise them.", "The carriers' speed along a direction is only its part that way, and the figures that name no direction are of the mean.", "Branches are counted from the lowest at each wavevector.", "The phonons' mesh has 810 wavevectors, and a listed mode's share of the heat is that of all its equivalent wavevectors together. The modes nearest Γ also stand for the longer waves that the mesh misses, so their shares, and those of the lowest frequencies, depend on the mesh.", "Tunnelling between branches is in the conductivity, and is left out of the shares of the heat and of the medians.", "An element's sites are numbered in the order in which the structure lists them.", "Wavevectors q are in the reciprocal axes of the conventional cell. After ≡ comes the shortest equivalent one.", "The remaining notes are on the crystal's structure and ground state.", "The gap in r²SCAN is typically 20 to 30% too narrow, by our tests."], "caution": "Some of these results are doubtful; see the notes after them.", "structure": {"cell": {"a": 4.094, "b": 15.524, "c": 7.29}, "sites": [["La", "4a", 0, 0.0554, 0], ["La", "4a", 0, 0.3373, 0.097], ["O", "4a", 0, 0.0949, 0.6653], ["S", "4a", 0, 0.298, 0.4837], ["S", "4a", 0, 0.4601, 0.8024]], "relaxed_in": "r²SCAN", "starting_structure": "a calculated one from the Alexandria database"}, "values": {"conductivity_W_per_m_K": 1.2, "conductivity_by_axis_W_per_m_K": {"a": 1.7, "b": 0.81, "c": 1.1}, "isotopically_pure_conductivity_W_per_m_K": 1.2, "conductivity_in_100_nm_grains_W_per_m_K": 1.0, "conductivity_by_axis_within_one_100_nm_grain_W_per_m_K": {"a": 1.5, "b": 0.71, "c": 0.91}, "frequency_below_which_heat_is_carried_in_100_nm_grains_cm-1": {"50%": 52, "90%": 207}, "percent_of_heat_by_the_lowest_three_branches_in_100_nm_grains": 67, "lattice_thermal_diffusivity_mm2_per_s": 0.68, "isochoric_heat_capacity_MJ_per_m3_K": 1.75, "heat_carriers": {"median_free_path_nm": 10, "median_speed_km_per_s": 2.4, "median_lifetime_ps": 3.7, "percent_of_heat_capacity_that_carries_half_the_heat": 0.91}, "heat_carriers_along_the_best_direction": {"median_speed_km_per_s": 2.1, "median_lifetime_ps": 2.8, "percent_of_heat_capacity_that_carries_half_the_heat": 1.1}, "heat_carriers_along_the_worst_direction": {"median_speed_km_per_s": 1.9, "median_lifetime_ps": 5.0, "percent_of_heat_capacity_that_carries_half_the_heat": 0.2}, "frequency_below_which_heat_is_carried_cm-1": {"50%": 47, "90%": 164}, "percent_of_heat_by_frequency_cm-1": {"0 to 50": 53, "50 to 100": 24, "100 to 150": 11, "150 to 200": 3, "200 to 250": 1, "250 to 300": 2, "300 to 350": 1, "over 350": 4}, "percent_of_heat_by_branch": {"1": 22, "2": 27, "3": 24, "4": 1, "5": 1, "6": 2, "7 to 30": 23}, "modes_that_carry_the_most_heat": [{"branch": 3, "at": "q = (1/15, 0, 0)", "equivalent_wavevectors": 2, "frequency_cm-1": 29, "speed_km_per_s": 5.3, "lifetime_ps": 14, "percent_of_heat": 3.1}, {"branch": 3, "at": "q = (0, 0, 1/9)", "equivalent_wavevectors": 2, "frequency_cm-1": 22, "speed_km_per_s": 4.3, "lifetime_ps": 22, "percent_of_heat": 2.9}, {"branch": 3, "at": "q = (1/15, 0, 1/9)", "equivalent_wavevectors": 4, "frequency_cm-1": 39, "speed_km_per_s": 5.1, "lifetime_ps": 8.2, "percent_of_heat": 2.9}, {"branch": 2, "at": "q = (1/15, 1/3, 1/9)", "equivalent_wavevectors": 8, "frequency_cm-1": 28, "speed_km_per_s": 2.6, "lifetime_ps": 12, "percent_of_heat": 2.4}, {"branch": 1, "at": "q = (1/15, 0, 1/9)", "equivalent_wavevectors": 4, "frequency_cm-1": 19, "speed_km_per_s": 2.5, "lifetime_ps": 26, "percent_of_heat": 2.1}, {"branch": 3, "at": "q = (0, 1/3, 1/9)", "equivalent_wavevectors": 4, "frequency_cm-1": 41, "speed_km_per_s": 4.5, "lifetime_ps": 6.3, "percent_of_heat": 2.1}, {"branch": 3, "at": "q = (1/15, 1/3, 1/9)", "equivalent_wavevectors": 8, "frequency_cm-1": 50, "speed_km_per_s": 4.5, "lifetime_ps": 3.5, "percent_of_heat": 2.0}, {"branch": 2, "at": "q = (0, 0, 1/9)", "equivalent_wavevectors": 2, "frequency_cm-1": 15, "speed_km_per_s": 3.0, "lifetime_ps": 29, "percent_of_heat": 1.8}], "heat_capacity_weighted_anharmonic_linewidth_percent_of_frequency": 7.8, "cubic_forces_at_classical_thermal_displacements_percent_of_harmonic": 21, "four_phonon_percent_of_heat_carrying_phonons_scattering": 14, "tunnelling_percent_of_conductivity": 23}, "ground_state": {"method": "r²SCAN", "program": "dft", "energy_above_hull_meV_per_atom": 29, "magnetic_order": "none"}, "notes_on_the_results": {"notes": ["The conductivity would be 14% higher without four-phonon scattering, and unchanged in the relaxation-time approximation.", "Our own correction for the longest sound waves, which phono3py's mesh samples poorly, gives 9% of the conductivity.", "The grains' walls are taken to scatter every phonon. The conductivity in grains includes 0.27 W/(m K) of tunnelling, which was calculated again with the walls' scattering added to the modes' widths. The values by axis within one grain include tunnelling.", "Tunnelling isn't calculated again for the mean values without four-phonon scattering and with one isotope of each element, but is held at 0.27 W/(m K).", "By the fitted force constants, the lowest optical mode at Γ is 76 cm⁻¹, moving the atoms mostly along b, with 92% of its kinetic energy on La (57% on La1 and 35% on La2); and the lowest mode of the waves that double the cell, at the zone-boundary point q = (1, 0, 0) ≡ (0, 1, 0), is 44 cm⁻¹, moving the atoms mostly along c, with 81% of its kinetic energy on La (56% on La1 and 25% on La2) and 15% on S (10% on S2). A mode can be low because its atoms are heavy, so these shares needn't show which atom is held most loosely.", "At 600 K its phonons are strongly damped. Heat then also shifts their frequencies, which is left out, and can change the value by a third or more.", "A separate calculation of its harmonic spectrum, by frozen waves, found no imaginary mode at its own wavevectors.", "The remaining notes are on the crystal's structure and ground state.", "The crystal lies 29 meV per atom above another structure of this formula, one from the Materials Project in space group P2_1/c."]}, "run_times": {"this_property": ["Drawing of randomly displaced supercells: 2 s on 4 vCPUs (AMD EPYC).", "r²SCAN single point, 114 runs: from 14 s (30 atoms, 4 k-points) to 56 s (50 atoms, 4 k-points) on 4 vCPUs (Intel Xeon), summing to 51 min.", "r²SCAN single point, 32 runs: from 7 s to 33 s (both of those: 40 atoms, 2×2×2 k-mesh) on 16 vCPUs, summing to 7.3 min.", "r²SCAN DFPT permittivity and Born charges with their ground state (10 atoms, 80 k-points, further k-points of its own for the field's response): 24 s on 16 vCPUs (Intel Xeon).", "phono3py and FourPhonon, phonon Boltzmann transport with three-phonon scattering and randomly sampled four-phonon processes, after a fit of force constants to given forces (10 atoms, 810 three-phonon q-points): 2.6 min on 16 vCPUs (AMD EPYC).", "Together these used 6.2 vCPU-hours."]}}